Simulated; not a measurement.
{"formula": "CeEuCu4Si4", "space_group": "P4/mmm", "property": "Mössbauer parameters", "of": {"nucleus": "151Eu"}, "method": {"name": "r²SCAN", "program": "dft", "known_error": "In our tests its isomer shifts missed 26 measured ones by 1.3 mm/s on average, of a range of 14."}, "notes": ["The parameters are for atoms at rest. Velocities are for the γ ray of 21.54 keV. The coupling is eQVzz, for the ground level's tabulated quadrupole moment Q of +903 mb (Stone, IAEA, INDC(NDS)-0833, 2021).", "The isomer shift is against EuF₃, from the density at the nucleus by a straight line that is fitted to the measured shifts of 26 sites. It spreads the shifts of Eu(II) about half as widely again as they are measured. For Eu(III) it has held only in oxides and a fluoride. Beside Cl and Br, r²SCAN left that ion partly divalent, and its shift 4 mm/s too low. We haven't compared this nucleus's calculated couplings with measured ones.", "Spin–orbit coupling is left out, which can move the gradients at and beside Ce and Eu. In our tests it moved some heavy elements' by next to nothing, and Bi's in Bi₂Se₃ by over half.", "The gradients are those of the magnetic state, whose order, uneven filling of the orbitals or slight distortion can give a site a gradient or an asymmetry that the structure's symmetry forbids.", "In a metal, Eu that is really trivalent or of intermediate valence can come out too nearly divalent, with a shift that is several mm/s too low.", "The remaining notes are on the crystal's structure and ground state.", "r²SCAN leaves the 4f electron of trivalent Ce at the Fermi level, which can make an insulator a metal. A partly filled 4f shell has several states in r²SCAN, and a calculation can end in one that is up to 0.1 eV per atom above the lowest. r²SCAN puts Eu's filled 4f levels too high, which narrows the gap of a compound of divalent Eu or closes it, and its volume can be 5% too small. It also binds trivalent Eu too weakly, by about 0.6 eV for each Eu atom beyond its usual error, in our test against measurement.", "r²SCAN can give a metal moments that are too large, or that the real one lacks, and can choose the wrong order."], "values": {"sites": {"Eu": {"isomer_shift_mm_per_s": -7.1, "quadrupole_coupling_mm_per_s": 2.6, "Vzz_1e21_V_per_m2": 2.07, "asymmetry": 0, "Vzz_axis": "along c"}}}, "structure": {"cell": {"a": 4.08, "c": 9.844}, "sites": [["Ce", "1a", 0, 0, 0], ["Eu", "1d", 0.5, 0.5, 0.5], ["Cu", "4i", 0, 0.5, 0.2494], ["Si", "2g", 0, 0, 0.3781], ["Si", "2h", 0.5, 0.5, 0.1213]], "relaxed_in": "r²SCAN", "starting_structure": "a guess, made by putting other elements into another crystal's structure, and relaxing or resizing it with learned potentials"}, "ground_state": {"method": "r²SCAN", "program": "dft", "energy_above_hull_meV_per_atom": 5, "magnetic_order": "ferrimagnetic"}, "notes_on_the_results": {"notes": ["No hyperfine field is given, since in our tests at Eu and Gd its contact part was 3 to 8 times the whole measured field."]}, "run_times": {"this_property": ["r²SCAN single point with electric field gradients, 3 runs (10 atoms, spin-polarised): from 2.4 min (1,152 k-points) to 9.4 min (2,352 k-points) on 16 vCPUs (Intel Xeon), summing to 17 min."]}}